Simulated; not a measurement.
{"property": "energy of a planar fault", "host": "AlN", "host_structure": "wurtzite", "fault": "inversion domain boundary of the type IDB* on (1 0 -1 0)", "condition": "+2% of biaxial strain", "series": ["The inversion domain boundary of the type IDB* on (1 0 -1 0) in wurtzite AlN, by biaxial strain"], "definition": "The energy is the excess over the perfect crystal, for each unit of the fault's area. The two elements change places across the boundary, and one side is shifted by c/2, so that as built no like atoms bond. The strain lies in the fault's plane, and the crystal is free along the normal.", "method": "r²SCAN, with plane waves and PAW, in a periodic cell of 88 atoms with no vacuum, and two boundaries in its 59 Å. Its structure was searched for in the unstrained neutral crystal. The learned potential PET-MAD relaxed 4 shaken starts, and 4 in cells doubled in the plane. r²SCAN relaxed the ideal structure, the potential's lowest and a shake of the best, with the atoms and the cell's third vector free. No atom was added or removed. The best was then shaken and relaxed again with the biaxial strain, so a quite different form that this favours would be missed. The plane waves faded out smoothly about a cutoff of 510 eV, with Gaussian smearing of 0.01 eV, and energies are taken to zero width. It was relaxed on 9×5×1 k-points, and its energy is on 15×9×1. The DFT code's search for lower electronic states ran on each final structure, and included magnetic ones. HSE06, PBEsol and LDA repeated it as single points on r²SCAN's structures, at 480, 480 and 480 eV. The structures were scaled by 1.002 for PBEsol and 0.994 for LDA, which brings the pure host to that functional's own volume. HSE06 took the coarser mesh, and its energies add r²SCAN's change from that to the finer one. TASK gave band edges alone. There is no spin–orbit coupling, and no vibration or temperature. Neighbours are listed out to 2.30 Å, or to 1.22 times the nearest one's distance if that is more.", "known_errors": "Boundaries of this sort haven't been checked against measurements. Cells half as long again moved 14 faults' energies by 1.2 mJ/m² (0.5%) on average, and at most by 9 (2.5%). A search with about three times the starts changed none of 19 boundaries drawn at random. The effect of strain or of carriers hasn't been checked against measurements.", "fault_energy_mJ_per_m2": {"r2SCAN": 170, "HSE06": 167, "PBEsol": 182, "LDA": 193}, "agreement": "The methods agree on the sign. They span 26, or 15% of their mean size.", "band_edges": {"about": "These are one-electron levels of the repeated cell, with no exciton. Each shift is from the perfect crystal's edge, aligned by the atoms' potentials midway between faults, and a narrowing over the gap means that the bands overlap. r²SCAN looked for the edges at the crystal's valleys and along lines of the plane's zone, and the other functionals took its best k-points, which are in the cell's first two reciprocal vectors. A share is a level's within 4 Å of a fault's middle, where 27% of the atoms lie. A level that the fault binds weakly or repels depends on the faults' spacing. A shift away from the gap comes from the repetition, and a lone fault has none. Against 12 measured falls of an exciton's energy at stacking faults, HSE06's narrowing had a median error of 23% (0.03 eV). It was within 15% for six of seven faults in 4H-SiC and 78% too large for the (4,1) fault, and 31 to 52% too small in GaN, ZnO and GaAs. Other boundaries' levels weren't checked. Cells half as long again moved five narrowings by 0.02 eV (14%) on average, and more than doubled 3C-SiC's, which is polar.", "HSE06": {"perfect_gap_eV": 5.384, "narrowing_eV": 0.084, "last_filled_level": {"shift_eV": 0.078, "share_near_a_fault": 0.86, "k_in_the_plane": [0.0, 0.0]}, "first_empty_level": {"shift_eV": -0.005, "share_near_a_fault": 0.29, "k_in_the_plane": [0.0, 0.0]}}, "r2SCAN": {"perfect_gap_eV": 4.694, "narrowing_eV": 0.075, "last_filled_level": {"shift_eV": 0.069, "share_near_a_fault": 0.88, "k_in_the_plane": [0.0, 0.0]}, "first_empty_level": {"shift_eV": -0.006, "share_near_a_fault": 0.29, "k_in_the_plane": [0.0, 0.0]}}, "TASK": {"perfect_gap_eV": 5.7, "narrowing_eV": 0.075, "last_filled_level": {"shift_eV": 0.072, "share_near_a_fault": 0.88, "k_in_the_plane": [0.0, 0.0]}, "first_empty_level": {"shift_eV": -0.003, "share_near_a_fault": 0.29, "k_in_the_plane": [0.0, 0.0]}}, "agreement_on_the_narrowing": "The methods agree on the sign. They span 0.009, or 12% of their mean size."}, "at_the_fault_r2SCAN": {"energy_for_each_cell_of_the_plane_meV": 171.3, "area_of_that_cell_ang2": 16.1, "on_the_coarser_mesh_mJ_per_m2": 170, "expansion_along_the_normal_ang": 0.019, "nearest_inequivalent_atoms": [{"element": "Al", "height_ang": -4.44, "neighbours_ang": "1 N at 1.897, 2 N at 1.906, 1 N at 1.927", "bader_charge_e": 2.5}, {"element": "N", "height_ang": -4.43, "neighbours_ang": "1 Al at 1.897, 2 Al at 1.906, 1 Al at 1.927", "bader_charge_e": -2.5}, {"element": "Al", "height_ang": -3.57, "neighbours_ang": "3 N at 1.905, 1 N at 1.922", "bader_charge_e": 2.5}, {"element": "N", "height_ang": -3.57, "neighbours_ang": "3 Al at 1.905, 1 Al at 1.922", "bader_charge_e": -2.49}, {"element": "Al", "height_ang": -1.77, "neighbours_ang": "2 N at 1.889, 1 N at 1.904, 1 N at 1.912", "bader_charge_e": 2.5}, {"element": "N", "height_ang": -1.77, "neighbours_ang": "2 Al at 1.893, 1 Al at 1.904, 1 Al at 1.912", "bader_charge_e": -2.5}, {"element": "N", "height_ang": -0.95, "neighbours_ang": "3 Al at 1.888, 1 Al at 1.936", "bader_charge_e": -2.5}, {"element": "Al", "height_ang": -0.94, "neighbours_ang": "1 N at 1.887, 2 N at 1.893, 1 N at 1.936", "bader_charge_e": 2.5}]}, "perfect_crystal_r2SCAN": {"space_group": "P6_3mc (186)", "unstrained_cell_to_which_the_indices_refer": {"a_ang": 3.107, "b_ang": 3.107, "c_ang": 4.979, "alpha": 90.0, "beta": 90.0, "gamma": 120.0}, "bulk_modulus_at_fixed_shape_and_sites_GPa": 211, "unstrained_gap_eV": 4.91, "stress_xx_yy_zz_GPa_tension_positive": [8.1, 8.4, 0.0], "atoms": [{"element": "Al", "neighbours_ang": "1 N at 1.896, 2 N at 1.908, 1 N at 1.925", "bader_charge_e": 2.5}, {"element": "N", "neighbours_ang": "1 Al at 1.896, 2 Al at 1.908, 1 Al at 1.925", "bader_charge_e": -2.5}]}, "structure_r2SCAN": {"space_group": "Pnnm (58)", "cell_ang": [[3.169, 0.0, 0.0], [0.0, 5.079, 0.0], [0.0, 0.0, 58.562]], "atoms_ang": ["Al 0.001 -0.039 0.874", "N 0.001 3.115 0.885", "Al 1.585 2.501 1.752", "N 1.585 0.576 1.741", "Al 1.585 -0.038 3.534", "N 1.585 3.115 3.545", "Al 0.001 2.501 4.412", "N 0.001 0.576 4.401", "Al 0.001 -0.038 6.194", "N 0.001 3.115 6.206", "Al 1.585 2.500 7.072", "N 1.585 0.576 7.060", "Al 1.585 -0.037 8.856", "N 1.585 3.115 8.866", "Al 0.001 2.498 9.727", "N 0.001 0.576 9.719", "Al 0.001 -0.043 11.520", "N 0.001 3.124 11.525", "Al 1.585 2.505 12.356", "N 1.585 0.570 12.345", "N 1.585 2.591 14.241", "Al 1.585 0.656 14.231", "N 0.001 0.037 15.062", "Al 0.001 3.204 15.067", "N 0.001 2.585 16.867", "Al 0.001 0.663 16.860", "N 1.585 0.046 17.720", "Al 1.585 3.197 17.731", "N 1.585 2.585 19.526", "Al 1.585 0.661 19.515", "N 0.001 0.046 20.381", "Al 0.001 3.199 20.392", "N 0.001 2.585 22.186", "Al 0.001 0.660 22.174", "N 1.585 0.046 23.041", "Al 1.585 3.199 23.053", "N 1.585 2.585 24.846", "Al 1.585 0.660 24.835", "N 0.001 0.046 25.701", "Al 0.001 3.199 25.713", "N 0.001 2.585 27.506", "Al 0.001 0.660 27.495", "N 1.585 0.046 28.362", "Al 1.585 3.199 28.373", "N 1.585 2.585 30.166", "Al 1.585 0.660 30.155", "N 0.001 0.046 31.022", "Al 0.001 3.199 31.033", "N 0.001 2.585 32.827", "Al 0.001 0.660 32.815", "N 1.585 0.046 33.682", "Al 1.585 3.200 33.693", "N 1.585 2.585 35.487", "Al 1.585 0.660 35.475", "N 0.001 0.046 36.342", "Al 0.001 3.200 36.353", "N 0.001 2.585 38.148", "Al 0.001 0.658 38.137", "N 1.585 0.046 39.001", "Al 1.585 3.202 39.008", "N 1.585 2.576 40.806", "Al 1.585 0.664 40.801", "N 0.001 0.052 41.626", "Al 0.001 3.195 41.637", "Al 0.001 -0.034 43.512", "N 0.001 3.109 43.522", "Al 1.585 2.496 44.348", "N 1.585 0.585 44.343", "Al 1.585 -0.042 46.141", "N 1.585 3.115 46.148", "Al 0.001 2.503 47.012", "N 0.001 0.576 47.001", "Al 0.001 -0.039 48.796", "N 0.001 3.115 48.807", "Al 1.585 2.501 49.673", "N 1.585 0.576 49.662", "Al 1.585 -0.039 51.456", "N 1.585 3.115 51.467", "Al 0.001 2.501 52.334", "N 0.001 0.576 52.322", "Al 0.001 -0.039 54.116", "N 0.001 3.115 54.127", "Al 1.585 2.501 54.994", "N 1.585 0.576 54.983", "Al 1.585 -0.039 56.776", "N 1.585 3.115 56.787", "Al 0.001 2.501 57.654", "N 0.001 0.576 57.643"]}, "run_times": ["r²SCAN relaxation of the perfect crystal, in the DFT code (4 atoms): 10 s on 8 vCPUs (AMD EPYC).", "a search of a boundary's structures on the learned potential PET-MAD (88 atoms): 56 s on 16 vCPUs (AMD EPYC).", "r²SCAN relaxation of a fault, with single points of it and of the perfect crystal, in the DFT code (88 atoms): 711 s on 16 vCPUs (AMD EPYC).", "r²SCAN relaxation of a fault under its strain or carriers, with single points of it and of the perfect crystal, in the DFT code (88 atoms): 943 s on 16 vCPUs (Intel Xeon).", "HSE06 single points on r²SCAN's structures, in the DFT code (88 atoms): 469 s on 32 vCPUs (Intel Xeon).", "PBEsol search for the perfect crystal's volume, in the DFT code (4 atoms): 4 s on 8 vCPUs (AMD EPYC).", "PBEsol single points on r²SCAN's structures, in the DFT code, 2 runs (88 atoms): 58 to 237 s each on 16 vCPUs (Intel Xeon).", "LDA search for the perfect crystal's volume, in the DFT code (4 atoms): 4 s on 8 vCPUs (AMD EPYC).", "LDA single points on r²SCAN's structures, in the DFT code, 2 runs (88 atoms): 92 to 152 s each on 16 vCPUs (AMD EPYC, Intel Xeon).", "TASK single points on r²SCAN's structures, in the DFT code, 2 runs (88 atoms): 104 to 228 s each on 16 vCPUs (AMD EPYC, Intel Xeon)."]}